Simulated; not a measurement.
{"material": "amorphous SiO₂/largely crystalline HfO₂ with an oxide layer of Eu", "family": "dipole layers between amorphous silica and largely crystalline hafnia", "design": {"dopant": "Eu", "codopant": null, "share": 50}, "added_cations_1e14_per_cm2": {"Eu": 7.26}, "method": "Learned potentials made this structure. NEP89 quenched the two films, and PET-MAD relaxed them, and then, with every mass set to 25 u, melted the middle of the stack at 5000 K, held it at 3200 K for 4.5 ps, cooled it to 1400 K in 9 ps and then to 100 K, and relaxed it. r²SCAN in VASP at 420 eV (PAW, Γ point, dipole correction) then relaxed it for up to 12 steps, towards 0.12 eV/Å. Atoms tagged 0 stayed where the potentials put them, and those tagged 2 moved as one body. A threshold shift is the vacuum step of a blank, which is the same stack with a layer of HfO₂, less this stack's. The learned potential is poor for open 4f shells, so it melted Y in place of Eu, and only the DFT relaxation tells the two apart. There Eu is trivalent, with its 4f electrons held in the core, so their levels are left out of the gap. Our DFT code has no PAW file of Eu, Gd or Yb with 4f in the core, so VASP calculated these cells. The undoped ones are our DFT code's.", "check_against_measurements": "This method missed its check: for six elements, differences between mean shifts were 0.32 V off, where 0.25 was allowed and predicting no change gives 0.44. That supports a large change's direction, and not its size. The other quantities are unchecked. No measured shift was compared for Eu.", "limits": "There is no silicon channel, gate metal or fixed charge, and the layer was put at the interface by hand. The potentials have no explicit long-range electrostatics. PET-MAD's energies favour large dipoles more than r²SCAN's do, so it probably exaggerates differences between layers. The slab's free faces can set its gap. The melt's height is fixed by an assumed volume for each oxide, which the added thickness mostly repeats.", "note": "This is one small glass. Its step scatters from glass to glass by 0.6 to 1.2 V, depending on the layer, so only the mean of many is a prediction. A state's shares are of its weight inside VASP's PAW spheres, and another division would give other shares.", "zero_of_the_shifts": "The blank only adds HfO₂ to HfO₂, which should shift nothing, yet its vacuum step lies 0.26 ± 0.05 V from that of the stack with no layer, for an unknown cause. So the zero of these shifts is unsure by about that much, and those from the blank were mostly more negative than the measured ones.", "threshold_shift_of_all_cells_V": {"mean": -0.406, "standard_error": 0.071, "cells": 128, "mean_from_the_stack_with_no_layer": -0.141}, "r2SCAN": {"vacuum_step_hafnia_less_silica_eV": -1.174, "slab_gap_eV": 4.198, "highest_filled_state_shares": {"Si": 0.0, "O": 0.88, "Hf": 0.04, "Eu": 0.08}, "lowest_empty_state_shares": {"Si": 0.01, "O": 0.16, "Hf": 0.14, "Eu": 0.69}, "threshold_shift_V": 0.213, "largest_force_left_eV_per_angstrom": 0.231, "dopants": {"Eu": {"effective_coordination_number": 5.38, "oxygen_bond_angstrom": 2.309, "share_of_its_oxygens_on_Si": 0.32, "share_of_its_oxygens_on_Hf": 0.71}}, "Si_O_Si_bridges": 43, "oxygens_on_one_Si": 10, "O_O_bonds": 0}, "structure_from_the_learned_potentials": {"cell_angstrom": [10.5, 10.5, 29.0], "elements": "Si O Si O O Si Si O Si O O O O Si O Si O O O O Si O Si O O Si Si Si O O O O Si O O Si O O O Si O O O Si O Si O O O O O O O Si Si O O O O O O O Si Si Si O Si O O Si O O Hf Hf Hf Hf Hf O O O Hf Hf O Hf Hf O O O O O O Hf O O O O O O Hf Hf O Hf O O O O O O Hf O O O Hf O Hf O Hf Hf O O O O O Hf O Hf O O O O O Hf Hf O Hf Hf O O O O O O O O Eu O O O Eu O Eu O O O Eu Eu Eu O O Eu O O O Eu", "tags": "11110010100100000000010111100001010100101010001010110011000111111111001122212222211122112112121211111212111212122212112122121212122112212111212211111111111111111111", "positions_angstrom": [[7.201, 4.775, 9.079], [7.137, 0.03, 12.667], [6.142, 6.403, 15.361], [4.602, 6.943, 15.617], [0.617, 8.298, 5.711], [5.634, 7.336, 8.392], [5.044, 2.958, 10.736], [6.863, 6.361, 8.841], [8.492, 10.343, 11.814], [8.092, 10.269, 7.787], [0.619, 5.64, 5.847], [4.871, 8.052, 9.612], [3.835, 1.949, 5.221], [0.667, 4.243, 6.677], [4.625, 6.351, 7.565], [8.202, 0.136, 6.193], [4.425, 3.103, 7.462], [7.179, 9.641, 5.381], [0.771, 4.534, 8.275], [8.822, 2.155, 8.421], [4.677, 1.736, 8.3], [6.124, 3.842, 9.875], [8.435, 2.931, 7.054], [2.833, 9.952, 9.512], [7.819, 3.84, 12.438], [1.244, 7.855, 11.098], [5.546, 0.366, 12.468], [1.352, 7.004, 6.307], [7.817, 1.752, 6.07], [5.42, 7.312, 5.219], [9.778, 3.491, 6.354], [0.535, 9.054, 10.281], [3.579, 0.453, 5.864], [1.576, 2.316, 12.608], [2.006, 3.444, 6.244], [3.866, 9.039, 10.404], [9.753, 10.49, 5.712], [1.272, 7.04, 7.94], [2.849, 8.049, 11.214], [5.799, 8.831, 5.786], [4.806, 9.977, 11.304], [2.869, 7.014, 5.758], [5.638, 1.908, 11.844], [7.788, 0.97, 8.836], [6.238, 1.427, 8.624], [0.658, 9.84, 6.209], [8.511, 4.841, 10.035], [2.009, 0.063, 5.654], [0.823, 6.412, 10.423], [0.725, 9.852, 7.818], [8.119, 0.316, 10.285], [6.255, 4.724, 15.753], [3.978, 0.544, 7.442], [3.627, 3.347, 6.066], [9.618, 7.517, 12.924], [0.826, 1.149, 10.154], [5.976, 8.555, 7.378], [4.214, 4.76, 5.468], [7.401, 4.099, 7.577], [0.709, 7.783, 12.605], [8.875, 8.769, 12.142], [4.066, 2.095, 9.762], [8.949, 4.547, 11.585], [1.508, 5.795, 9.017], [0.351, 1.902, 11.598], [4.333, 4.048, 11.67], [1.22, 10.217, 9.375], [9.337, 5.991, 12.351], [4.566, 9.791, 5.303], [4.319, 6.324, 5.963], [8.907, 9.418, 17.394], [2.812, 5.192, 9.684], [6.687, 4.397, 22.249], [9.274, 2.644, 23.348], [4.024, 9.646, 23.34], [2.319, 4.488, 18.363], [9.276, 9.644, 23.345], [8.127, 0.897, 23.773], [5.278, 6.145, 21.764], [2.556, 6.146, 21.96], [1.44, 4.397, 22.251], [4.95, 6.184, 19.659], [6.334, 0.889, 20.052], [2.258, 0.731, 17.952], [9.273, 6.143, 23.347], [5.318, 4.4, 23.724], [0.938, 6.074, 18.084], [3.402, 4.16, 16.529], [0.067, 7.899, 23.714], [0.997, 9.476, 18.005], [6.385, 6.317, 13.777], [1.44, 7.897, 22.244], [1.526, 2.655, 18.048], [8.126, 4.397, 23.775], [3.83, 7.979, 19.861], [0.067, 4.392, 23.721], [7.14, 7.411, 16.157], [9.079, 0.709, 19.576], [2.874, 5.93, 15.438], [2.358, 7.864, 18.396], [1.208, 0.705, 19.942], [6.689, 7.892, 22.245], [6.368, 7.966, 20.022], [2.553, 2.649, 21.964], [1.228, 0.71, 15.993], [6.078, 2.954, 18.104], [4.413, 3.009, 14.37], [0.029, 2.639, 21.765], [5.048, 2.581, 19.765], [7.808, 6.143, 21.954], [1.152, 7.844, 20.076], [5.274, 2.655, 21.764], [6.69, 0.897, 22.246], [2.553, 9.647, 21.952], [10.225, 9.642, 19.637], [5.316, 0.898, 23.712], [7.545, 7.873, 18.123], [5.003, 9.659, 19.571], [8.127, 7.89, 23.773], [3.858, 4.247, 19.634], [7.802, 2.648, 21.959], [2.877, 7.9, 23.771], [3.861, 1.004, 19.343], [4.024, 2.648, 23.35], [9.017, 4.516, 19.944], [1.438, 0.896, 22.246], [6.37, 1.263, 16.082], [2.877, 0.895, 23.771], [1.158, 4.495, 20.096], [0.026, 9.648, 21.76], [5.318, 7.897, 23.716], [7.614, 4.448, 18.51], [5.192, 2.935, 16.168], [2.876, 4.4, 23.781], [4.025, 6.147, 23.35], [10.168, 6.147, 19.685], [5.276, 9.642, 21.757], [6.22, 9.546, 17.937], [8.846, 6.043, 17.853], [6.362, 4.389, 20.181], [0.032, 6.142, 21.767], [1.076, 4.58, 15.525], [0.067, 0.892, 23.72], [7.8, 9.644, 21.963], [7.614, 0.945, 17.95], [3.704, 1.452, 16.552], [9.07, 7.908, 19.631], [1.575, 7.477, 16.069], [0.122, 9.359, 15.964], [10.283, 3.502, 11.385], [10.185, 6.037, 16.08], [9.605, 7.631, 14.551], [2.823, 5.47, 13.582], [8.729, 2.884, 17.878], [4.984, 10.109, 15.936], [5.905, 4.312, 13.273], [2.246, 4.557, 11.724], [3.551, 9.469, 17.772], [4.809, 0.066, 13.855], [10.265, 2.605, 19.54], [9.736, 0.861, 12.242], [6.325, 6.116, 18.269], [3.49, 6.232, 18.107], [2.228, 2.588, 15.016]]}, "structure_after_r2SCAN": {"cell_angstrom": [10.5, 10.5, 29.0], "elements": "Si O Si O O Si Si O Si O O O O Si O Si O O O O Si O Si O O Si Si Si O O O O Si O O Si O O O Si O O O Si O Si O O O O O O O Si Si O O O O O O O Si Si Si O Si O O Si O O Hf Hf Hf Hf Hf O O O Hf Hf O Hf Hf O O O O O O Hf O O O O O O Hf Hf O Hf O O O O O O Hf O O O Hf O Hf O Hf Hf O O O O O Hf O Hf O O O O O Hf Hf O Hf Hf O O O O O O O O Eu O O O Eu O Eu O O O Eu Eu Eu O O Eu O O O Eu", "tags": "11110010100100000000010111100001010100101010001010110011000111111111001122212222211122112112121211111212111212122212112122121212122112212111212211111111111111111111", "positions_angstrom": [[7.175, 4.773, 9.06], [7.07, 0.02, 12.659], [5.894, 6.322, 15.256], [4.351, 6.883, 15.451], [0.617, 8.298, 5.711], [5.634, 7.336, 8.392], [4.996, 2.972, 10.691], [6.863, 6.361, 8.841], [8.406, 10.307, 11.776], [8.092, 10.269, 7.787], [0.619, 5.64, 5.847], [4.822, 7.99, 9.604], [3.835, 1.949, 5.221], [0.667, 4.243, 6.677], [4.625, 6.351, 7.565], [8.202, 0.136, 6.193], [4.425, 3.103, 7.462], [7.179, 9.641, 5.381], [0.771, 4.534, 8.275], [8.822, 2.155, 8.421], [4.677, 1.736, 8.3], [6.089, 3.857, 9.86], [8.435, 2.931, 7.054], [2.81, 9.912, 9.479], [7.897, 3.747, 12.467], [1.232, 7.842, 11.111], [5.484, 0.356, 12.366], [1.352, 7.004, 6.307], [7.817, 1.752, 6.07], [5.42, 7.312, 5.219], [9.778, 3.491, 6.354], [0.52, 9.012, 10.26], [3.579, 0.453, 5.864], [1.477, 2.215, 12.577], [2.006, 3.444, 6.244], [3.847, 9.016, 10.373], [9.753, 10.49, 5.712], [1.272, 7.04, 7.94], [2.829, 8.087, 11.262], [5.799, 8.831, 5.786], [4.861, 9.993, 11.134], [2.869, 7.014, 5.758], [5.625, 1.912, 11.78], [7.788, 0.97, 8.836], [6.238, 1.427, 8.624], [0.658, 9.84, 6.209], [8.486, 4.784, 10.004], [2.009, 0.063, 5.654], [0.852, 6.395, 10.419], [0.725, 9.852, 7.818], [8.06, 0.313, 10.273], [6.033, 4.648, 15.702], [3.978, 0.544, 7.442], [3.627, 3.347, 6.066], [9.497, 7.477, 12.788], [0.775, 1.098, 10.118], [5.976, 8.555, 7.378], [4.214, 4.76, 5.468], [7.401, 4.099, 7.577], [0.597, 7.797, 12.584], [8.755, 8.718, 12.0], [4.02, 2.092, 9.741], [8.944, 4.469, 11.531], [1.525, 5.799, 8.996], [0.28, 1.82, 11.548], [4.286, 4.048, 11.635], [1.202, 10.174, 9.359], [9.315, 5.935, 12.241], [4.566, 9.791, 5.303], [4.319, 6.324, 5.963], [8.52, 9.312, 17.356], [2.848, 5.203, 9.617], [6.181, 4.293, 22.024], [8.768, 2.54, 23.122], [3.518, 9.542, 23.115], [1.808, 4.414, 18.058], [8.771, 9.539, 23.12], [7.622, 0.793, 23.548], [4.772, 6.04, 21.539], [2.05, 6.042, 21.735], [0.934, 4.293, 22.026], [4.451, 6.042, 19.433], [5.842, 0.787, 19.859], [1.863, 0.618, 17.794], [8.768, 6.038, 23.122], [4.812, 4.295, 23.499], [0.461, 6.073, 17.933], [3.195, 4.062, 16.39], [-0.438, 7.794, 23.488], [0.584, 9.396, 17.82], [6.208, 6.217, 13.684], [0.935, 7.793, 22.018], [1.171, 2.54, 17.817], [7.62, 4.293, 23.55], [3.369, 7.832, 19.648], [-0.439, 4.288, 23.496], [6.873, 7.352, 16.032], [8.646, 0.613, 19.448], [2.618, 5.909, 15.434], [1.884, 7.781, 18.217], [0.765, 0.588, 19.719], [6.184, 7.787, 22.02], [5.892, 7.866, 19.838], [2.047, 2.544, 21.738], [0.919, 0.625, 15.824], [5.672, 2.811, 17.954], [4.187, 2.92, 14.215], [-0.477, 2.535, 21.54], [4.55, 2.494, 19.562], [7.302, 6.038, 21.728], [0.67, 7.772, 19.883], [4.769, 2.55, 21.539], [6.185, 0.792, 22.02], [2.047, 9.543, 21.727], [9.759, 9.529, 19.411], [4.811, 0.794, 23.487], [7.111, 7.779, 18.026], [4.53, 9.533, 19.381], [7.622, 7.785, 23.548], [3.371, 4.146, 19.329], [7.297, 2.544, 21.734], [2.371, 7.796, 23.545], [3.41, 0.895, 19.174], [3.518, 2.544, 23.125], [8.518, 4.43, 19.751], [0.932, 0.792, 22.021], [6.022, 1.138, 15.863], [2.371, 0.791, 23.546], [0.707, 4.429, 19.846], [-0.48, 9.544, 21.535], [4.812, 7.793, 23.491], [7.144, 4.367, 18.306], [4.863, 2.801, 16.022], [2.371, 4.296, 23.556], [3.52, 6.043, 23.124], [9.686, 6.052, 19.509], [4.77, 9.538, 21.532], [5.781, 9.415, 17.778], [8.387, 5.966, 17.722], [5.855, 4.295, 19.962], [-0.473, 6.038, 21.541], [0.854, 4.521, 15.8], [-0.438, 0.787, 23.494], [7.294, 9.54, 21.738], [7.157, 0.852, 17.819], [3.387, 1.349, 16.404], [8.596, 7.803, 19.512], [1.268, 7.447, 15.948], [-0.288, 9.321, 15.763], [10.256, 3.425, 11.298], [9.762, 5.963, 15.942], [9.319, 7.591, 14.39], [2.397, 5.341, 13.615], [8.291, 2.857, 17.619], [4.608, 9.94, 15.744], [5.888, 4.134, 13.25], [2.15, 4.464, 11.651], [3.122, 9.368, 17.629], [4.61, 0.006, 13.644], [9.831, 2.521, 19.297], [9.667, 0.792, 12.214], [5.852, 6.045, 18.081], [3.006, 6.152, 17.82], [1.931, 2.542, 14.934]]}, "run_times": ["melt and quench of 2 cells with the learned potential PET-MAD, 64 runs (164 atoms): 2,331 to 5,099 s each on 4 vCPUs (AMD EPYC, Intel Xeon).", "r²SCAN relaxation in VASP, 128 runs (164 atoms): 930 to 4,250 s each on 16 vCPUs (AMD EPYC, Intel Xeon).", "HSE06 single point in VASP, 4 runs (164 atoms): 1,273 to 1,551 s each on 16 vCPUs (AMD EPYC)."]}